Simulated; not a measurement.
{"formula": "Ta3NbFe8", "space_group": "R3m", "property": "magnetic moments under pressure", "method": {"name": "r²SCAN, from cells of slightly less and more volume with the shape and atoms relaxed, at 0 K", "program": "dft", "known_error": "In our tests of r²SCAN on three strongly magnetic metals, the net moment's fall with pressure was within 12% of the measured one in two of them, but three times too small in YFe₂, and in 29 crystals whose d ln m/d ln V was 1 or more, another meta-GGA found no magnetic order in half, and typically differed by a factor of two in the rest."}, "notes": ["The values leave out spin–orbit coupling.", "The remaining notes are on the crystal's structure and ground state.", "r²SCAN puts the magnetic metals Cr, Fe and Co too low in energy beside many of their compounds, so one that has been made can seem unstable, most of all where that element is among its competing phases.", "r²SCAN can give a metal moments that are too large, or that the real one lacks, and can choose the wrong order."], "structure": {"cell": {"a": 4.854, "c": 23.778}, "sites": [["Ta", "3a", 0, 0, 0], ["Ta", "3a", 0, 0, 0.1254], ["Ta", "3a", 0, 0, 0.501], ["Nb", "3a", 0, 0, 0.6255], ["Fe", "3a", 0, 0, 0.3129], ["Fe", "3a", 0, 0, 0.813], ["Fe", "9b", 0.1665, 0.8335, 0.3967], ["Fe", "9b", 0.1669, 0.8331, 0.896]], "relaxed_in": "r²SCAN", "starting_structure": "a guess, made by putting other elements into another crystal's structure, and relaxing or resizing it with learned potentials"}, "values": {"log_moment_slope_with_log_volume": 1.26, "hydrostatic_bulk_modulus_GPa": 193}, "ground_state": {"method": "r²SCAN", "program": "dft", "energy_above_hull_meV_per_atom": 4, "magnetic_order": "ferromagnetic"}, "notes_on_the_results": {"notes": ["With 2% less and more volume (steps of 0.02 in ln V), and the shape and atoms relaxed, in the same magnetic order, the pressure changes by +4.00 and −3.73 GPa, which is a bulk modulus of 193 GPa. Each 1% of volume changes a by 0.34% and c by 0.33%.", "The integral of the spin density's size, which is 1.84 μB per atom, changes by −2.56% when squeezed and by +2.46% when stretched, so d ln m/d ln V is 1.26. The net moment changes by −0.422 and +0.337 μB per formula unit."]}, "run_times": {"this_property": ["r²SCAN relaxation in a fixed cell, 5 runs (12 atoms, 500 k-points, spin-polarised): from 43 s (2 steps) to 57 s (4 steps) on 16 vCPUs, summing to 4.3 min."]}}